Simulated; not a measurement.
{"subject": "Diffusion of one Na adatom on Ir(111)", "series": ["Adatoms on Ir(111), in which the adatom changes", "Na adatoms on metals' close-packed faces, in which the substrate's metal changes"], "substrate": "The cell has Ir₆₄ and one adatom, in 10.84 × 10.84 Å at 60°, and is 22.1 Å high. It was cut from the fcc crystal (a = 3.834 Å in r²SCAN+rVV10), with close-packed rows along x, and its lowest 32 atoms are held. The clean slab was relaxed in each semilocal method, also from one random shake, which found nothing lower by over 0.02 eV. No other reconstruction was tried, whatever the real face does.", "method": {"r²SCAN+rVV10": "Plane-wave PAW in the DFT code, with a cutoff of 570 eV (the middle of a smooth one), 3 × 3 k-points centred on Γ, Gaussian smearing of 0.15 eV extrapolated to zero, and a dipole correction. Sites and saddles were run without spin, unless a test of each found a lower magnetic state. Each site and saddle is converged to 0.03 eV/Å on DFT's own forces, and each saddle's DFT curvature along its path is negative or nearly zero, unless a doubt says otherwise. Forces had an SCF tolerance of 1e-6 eV an atom, which is looser than the default. Each energy had the default, and the program's search for lower electronic states.", "PBEsol": "Converged in the same way at its own lattice constant (-0.1%), with a cutoff of 420 eV. Its points began at r²SCAN+rVV10's, and it had no search of its own for other sites or paths.", "RPBE": "Converged in the same way at its own lattice constant (+1.4%), with a cutoff of 420 eV. Its points began at r²SCAN+rVV10's, and it had no search of its own for other sites or paths.", "search": "The learned potential PET-MAD-S v1.6.0 and then PET-OMat-S v1.0.0, corrected to this case's 25 r²SCAN+rVV10 points, proposed the structures. From 6 unlike places it found 2 sites and traced 1 path between sites, and 6 exchanges with one surface atom, of which DFT followed the lowest if it came within about 0.6 eV of the hops. Every energy here is DFT's, but which sites a saddle joins, and the stability of each point in other directions, rest on that corrected potential. An exchange that DFT didn't follow can still end far below the adatom's lowest site.", "left_out": "The energies have no zero-point or thermal part, and no spin–orbit coupling. The cell is neutral, and the surface has no defects but those named."}, "known_errors": ["Against 87 measured barriers on flat faces, mostly of metals, r²SCAN+rVV10's median error is 26% (0.08 eV), more often too high than too low, which misses our mark of 20%. Between cases that share an adatom or a substrate and differ by over 0.1 eV, it has the right order in 169 of 186 pairs, with a mean error of 47% of the mean difference. The measurements have errors too, and those of different laboratories sometimes differ severalfold. On the 67 that all three have, the median errors are 25% in r²SCAN+rVV10, 26% in PBEsol and 19% in RPBE.", "Against 26 measured adsorption energies of metal atoms, nearly all on metals, r²SCAN+rVV10's median error is 26% (0.53 eV; always guessing the measured median gives 15%), and it binds too strongly in 21. That misses our mark of 10%.", "A harder search from other starts, begun on another potential, was made for 24 random cases of this sort. It changed none of 31 barriers by over 0.03 eV, and 2 more had a value in only one of the searches. Rearranged structures are only met by chance, and it met one over 0.1 eV below the usual search's lowest in 1 of those cases. In one its lowest site was 1.6 eV (20%) higher.", "In 15 random cases on flat metals, two more layers with a finer k-mesh and more vacuum changed barriers by a mean of 0.01 eV (2% of their mean size) and at most 0.03 eV, and adsorption energies by a mean of 0.04 eV (1% or less of their mean size) and at most 0.14 eV. In 1 case the larger cell gave no barrier. In one more the two cells' lowest sites were unlike structures, 2.8 eV apart.", "In 11 random cases on flat metals, a wider cell changed barriers by a mean of 0.01 eV (3% of their mean size) and at most 0.07 eV, and adsorption energies by a mean of 0.04 eV (1% of their mean size) and at most 0.11 eV. In one more the two cells' lowest sites were unlike structures, 1.1 eV apart."], "meanings": "An adsorption energy is from the clean slab and the free atom, and is negative where the atom binds. A barrier for hopping is the highest saddle on the lowest route that was found from the adatom's lowest site to a copy of it, less that site's energy. A structure counts as rearranged, and not as a site, if an atom of the slab has left its place, or if the adatom lies over 2 Å below where it would touch the slab from above (by covalent radii).", "energies_eV": {"barrier for hopping, in the easiest direction": {"r²SCAN+rVV10": 0.02, "PBEsol": 0.02, "RPBE": 0.019}, "adsorption energy": {"r²SCAN+rVV10": -2.853, "PBEsol": -2.747, "RPBE": -2.348}}, "agreement_between_methods": ["The barrier for hopping spans 0.001 eV among these 3 methods, or 5% of their mean size.", "The adsorption energy spans 0.505 eV among these 3 methods, or 19% of their mean size.", "They agree on the sign of each energy that more than one of them gives."], "rates_per_second": {"about": "At 25, 100, 250 and 400 °C, for crossing one copy of that saddle from the site that its barrier counts from, by transition-state theory with no tunnelling or recrossing. Every method takes r²SCAN+rVV10's prefactors, which treat the adatom alone, on a held slab, as a quantum harmonic oscillator. The prefactors haven't been checked against measurements, and an error of 0.1 eV in a barrier changes a rate 49-fold at 25 °C and 5.6-fold at 400 °C.", "hopping, in the easiest direction": {"prefactor": "1.2e12, 1.2e12, 1.2e12, 1.2e12 (from vibrations of 1.6, 1.6 and 5.8 THz at the site, and 2.1 and 5.8 THz across the saddle)", "note": "The barrier is under 3 kT from 25 °C in r²SCAN+rVV10, PBEsol and RPBE. The motion is then no longer by separate hops, and the rate is only a scale.", "r²SCAN+rVV10": "5.6e11, 6.5e11, 7.8e11, 8.6e11", "PBEsol": "5.6e11, 6.5e11, 7.8e11, 8.6e11", "RPBE": "5.8e11, 6.7e11, 8.0e11, 8.8e11", "fastest_over_slowest": "1, 1, 1, 1"}}, "routes_in_r²SCAN+rVV10": {"barrier for hopping, in the easiest direction": "Routes of this height span the whole plane. On the corrected potential one of them has 2 moves, of 1.6 and 1.4 Å, and advances by (1.4, 2.3) Å."}, "sites_and_saddles_in_r²SCAN+rVV10": {"lowest site": {"place": "an hcp hollow (above an atom of the second layer)", "nearest_neighbours_A": "3 Ir at 3.00", "height_over_the_clean_slab's_outermost_atom_A": 2.55, "most_displaced_atom_of_the_slab": "Ir, by 0.02 Å", "adatom's_Bader_charge_e": 0.87, "adatom's_Hirshfeld_moment_muB": 0.0, "change_in_the_work_function_eV": -1.57, "atoms_around_the_adatom_A": "Na 0.00 0.00 0.00; Ir 1.36 0.79 -2.55; Ir 0.00 -1.58 -2.55; Ir -1.37 0.79 -2.55; Ir 2.71 -1.57 -2.54; Ir 0.00 3.13 -2.54; Ir -2.72 -1.57 -2.54"}, "saddle of the hop": {"energy_over_the_lowest_site_eV": 0.02, "place": "a bridge", "nearest_neighbours_A": "1 Ir at 2.92, 1 Ir at 2.93, 1 Ir at 3.44", "height_over_the_clean_slab's_outermost_atom_A": 2.58, "most_displaced_atom_of_the_slab": "Ir, by 0.02 Å", "adatom's_Bader_charge_e": 0.87, "adatom's_Hirshfeld_moment_muB": 0.0, "change_in_the_work_function_eV": -1.6, "adatom's_rough_share_of_the_motion_along_the_path": 1.0, "atoms_around_the_adatom_A": "Na 0.00 0.00 0.00; Ir -0.64 1.22 -2.58; Ir 0.74 -1.17 -2.58; Ir -1.98 -1.15 -2.57; Ir 2.09 1.20 -2.56; Ir -3.34 1.20 -2.57; Ir -0.63 -3.50 -2.57"}, "other site 1": {"energy_over_the_lowest_site_eV": 0.008, "place": "an fcc hollow (above no atom of the second layer)", "nearest_neighbours_A": "2 Ir at 2.97, 1 Ir at 3.10", "height_over_the_clean_slab's_outermost_atom_A": 2.57, "most_displaced_atom_of_the_slab": "Ir, by 0.02 Å", "adatom's_Bader_charge_e": 0.87, "adatom's_Hirshfeld_moment_muB": 0.0, "change_in_the_work_function_eV": -1.59, "atoms_around_the_adatom_A": "Na 0.00 0.00 0.00; Ir 1.22 -0.87 -2.56; Ir -0.15 1.50 -2.56; Ir -1.51 -0.87 -2.56; Ir 2.56 1.48 -2.56; Ir -0.15 -3.21 -2.56; Ir -2.86 1.48 -2.56"}}, "clean_surface": {"work_function_eV": {"r²SCAN+rVV10": 5.57, "PBEsol": 5.57, "RPBE": 5.31}, "top_layer's_d_band_centre_from_the_Fermi_level_eV": {"r²SCAN+rVV10": {"Ir": -2.32}}}, "free_atom": {"moment_muB": {"r²SCAN+rVV10": 1.0, "PBEsol": 1.0, "RPBE": 1.0}}, "run_times": ["r²SCAN+rVV10 relaxation of a bulk metal in the DFT code (1 atoms): 12 s on 8 vCPUs (AMD EPYC).", "r²SCAN+rVV10 relaxation of a clean slab (64 atoms): 551 s on 16 vCPUs (AMD EPYC).", "search for sites and paths on the learned potential PET-MAD-S v1.6.0 (65 atoms): 244 s on 8 vCPUs (AMD EPYC).", "r²SCAN+rVV10 single points that steer the search in the DFT code, 2 runs (65 atoms): 19 to 22 s each on one H100.", "search for sites and paths on the learned potential PET-OMat-S v1.0.0, corrected to the DFT points so far, 3 runs (65 atoms): 80 to 172 s each on 8 vCPUs (AMD EPYC, Intel Xeon).", "r²SCAN+rVV10 points that settle a minimum, and its search for lower states, in the DFT code, 2 runs (65 atoms): 47 to 59 s each on one H100.", "r²SCAN+rVV10 points that settle a saddle, and its search for lower states, in the DFT code, 2 runs (65 atoms): 51 to 95 s each on one H100.", "r²SCAN+rVV10 single point of a clean slab, with the search for lower states, in the DFT code (64 atoms): 474 s on 16 vCPUs (AMD EPYC).", "r²SCAN+rVV10 states of a free atom in the DFT code (1 atoms): 80 s on 8 vCPUs (Intel Xeon).", "r²SCAN+rVV10 single points for the adatom's vibrations in the DFT code, 2 runs (65 atoms): 25 to 26 s each on one H100.", "PBEsol relaxation of a bulk metal in the DFT code (1 atoms): 8 s on 8 vCPUs (AMD EPYC).", "PBEsol relaxation of a clean slab, 2 runs (64 atoms): 17 to 185 s each on 16 vCPUs (AMD EPYC).", "PBEsol single point of a clean slab, with the search for lower states, in the DFT code (64 atoms): 175 s on 16 vCPUs (AMD EPYC).", "PBEsol states of a free atom in the DFT code (1 atoms): 9 s on 8 vCPUs (AMD EPYC).", "PBEsol points that settle a minimum, and its search for lower states, in the DFT code, 2 runs (65 atoms): 25 to 32 s each on one H100.", "PBEsol points that settle a saddle, and its search for lower states, in the DFT code (65 atoms): 30 s on one H100.", "RPBE relaxation of a bulk metal in the DFT code (1 atoms): 9 s on 8 vCPUs (AMD EPYC).", "RPBE relaxation of a clean slab, 2 runs (64 atoms): 16 to 190 s each on 16 vCPUs (AMD EPYC).", "RPBE single point of a clean slab, with the search for lower states, in the DFT code (64 atoms): 210 s on 16 vCPUs (AMD EPYC).", "RPBE states of a free atom in the DFT code (1 atoms): 10 s on 8 vCPUs (AMD EPYC).", "RPBE points that settle a minimum, and its search for lower states, in the DFT code, 2 runs (65 atoms): 26 to 27 s each on one H100.", "RPBE points that settle a saddle, and its search for lower states, in the DFT code (65 atoms): 27 s on one H100."]}